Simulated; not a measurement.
{"formula": "SrNiGe3", "space_group": "I4mm", "property": "surface energy and work function", "of": {"face": "(0 0 1)", "terminations": ["half a plane of Sr, with Ge at 0.86 Å beneath it as cut", "half a plane of Sr, with Ni at 1.51 Å beneath it as cut"]}, "method": {"name": "r²SCAN on a slab", "program": "dft", "known_error": "In our r²SCAN tests, work functions were 0.2 eV too low on average and up to 0.7 (37 faces of 16 crystals), and five elements' mean surface energies within 21% of measurement; compounds' are untested."}, "notes": ["The slab has no spin, so any moment that Ni would take up at the face is left out.", "The surface stress is rough: in our test on one face of a metal, it went from 0.8 to 1.9 N/m with the mesh and the thickness.", "The cut leaves half of one plane on each side, and a face that ends in a whole plane can have very different values.", "The cut breaks 31.5 Sr–Ge (3.20 to 3.32 Å), 13.1 Sr–Ni (3.44 to 3.48 Å) and 5.3 Ni–Ge (2.37 Å) bonds per nm², for the two new faces together.", "The slab's two sides differ, so its energy and stress are their means, and any pair of numbers is in the order of the terminations.", "The slab is bare and stoichiometric. A learned potential (PET-OMat) chose its cut and starting positions, from which r²SCAN relaxed it, with its middle held. A reconstruction may have been missed, and no other thickness was tried."], "structure": {"cell": {"a": 4.364, "c": 9.976}, "sites": [["Sr", "2a", 0, 0, 0], ["Ni", "2a", 0, 0, 0.3484], ["Ge", "2a", 0, 0, 0.586], ["Ge", "4b", 0, 0.5, 0.249]], "relaxed_in": "r²SCAN", "starting_structure": "a calculated one from the Open Quantum Materials Database", "slab": {"atoms": 30, "thickness_A": 15.0, "surface_cell": {"a": 6.17, "b": 6.17, "gamma": 90.0}}}, "values": {"mean_surface_energy_J_per_m2": 1.11, "work_function_eV": [2.6, 1.85], "mean_tensile_surface_stress_averaged_over_directions_N_per_m": 0.1, "outer_atoms_move_out_from_slab_middle_A": [{"Sr": -0.14}, {"Sr": -0.33}]}, "ground_state": {"method": "r²SCAN", "program": "dft", "energy_above_hull_meV_per_atom": 0, "magnetic_order": "none"}, "notes_on_the_results": {"notes": ["Another cut of this face gives 1.05 J/m², as the mean of its two sides."]}, "run_times": {"this_property": ["The learned potential PET-OMat, first guess at the structure, which DFT may not use (5 atoms): 7 s on 4 vCPUs (Intel Xeon).", "The learned potential PET-OMat, screening and relaxations of candidate slabs, 3 runs (at most 112 atoms): from 31 s (1 face) to 1.9 min (12 faces) on 16 vCPUs (AMD EPYC), summing to 3.0 min.", "r²SCAN relaxation in a fixed cell, 5 runs (cell with vacuum): from 16 s (15 atoms, 81 k-points, 5 steps) to 2.8 min (40 atoms, 35 k-points, 5 steps) on 16 vCPUs, summing to 7.4 min.", "r²SCAN single point, 6 runs: from 33 s (10 atoms, 1,053 k-points) to 2.9 min (40 atoms, 70 k-points, cell with vacuum) on 16 vCPUs (AMD EPYC), summing to 7.7 min.", "r²SCAN single point, 4 runs: from 23 s (5 atoms, 13×13×13 k-mesh) to 76 s (5 atoms, 2,873 k-points) on 4 vCPUs (AMD EPYC), summing to 3.5 min.", "Together these used 5.1 vCPU-hours.", "These runs were for 5 cuts of its faces together."]}}